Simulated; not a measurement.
{"formula": "MgO", "space_group": "Fm-3m", "property": "the elastic constants, and the bulk, shear and Young's moduli", "method": {"name": "small strains, starting from the crystal as relaxed in revPBE", "program": "our DFT code", "run_in": "revPBE", "as_run": ["Our DFT code strained the relaxed crystal, in revPBE."], "in_general": "The cell is strained slightly along each independent direction, its atoms are relaxed, and the elastic constants are read from the stresses, in the ground state's own method and magnetic order. The moduli are Hill's means for a dense polycrystal at 0 K. They say how a perfect crystal gives at first, and nothing of when it yields or breaks. Our DFT code, VASP or ABINIT gives the forces and stresses, and our own scripts fit the constants to them. Outside our DFT code they also relax the atoms, and they correct VASP's stress for its cutoff."}, "notes": ["Our DFT code strained the relaxed crystal, in revPBE."], "values": {"bulk_modulus_in_GPa": 141, "shear_modulus_in_GPa": 111, "Young's_modulus_in_GPa": 264}, "structure": {"cell": {"a": 4.289}, "sites": [["Mg", "4a", 0, 0, 0], ["O", "4b", 0.5, 0.5, 0.5]], "relaxed_in": "revPBE", "starting_structure": "a measured one from the Crystallography Open Database"}, "notes_on_the_results": {"notes": ["Elastic constants in GPa (atoms relaxed under strains of about 1%): C₁₁ = 248, C₁₂ = 87.0, C₄₄ = 137.", "A polycrystal, by Hill's mean: bulk modulus 141 GPa, shear modulus 111 GPa, Young's modulus 264 GPa, Poisson's ratio 0.19."]}, "run_times": {"this_calculation": ["Our DFT code, revPBE relaxation in a fixed cell for the elastic constants, 2 runs (2 atoms, 10×10×10 k-mesh, 1 step): 3 s each on 4 vCPUs (Intel Xeon)."]}}